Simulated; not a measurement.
{"formula": "TiNBr", "space_group": "Pmmn", "property": "point defect", "of": {"defect": "Br vacancy"}, "method": {"name": "r²SCAN+rVV10 supercell at one k-point, searched from several starting structures in PBEsol, corrected for its size, and set against HSE06's band edges", "program": "VASP 6.6.1, with our DFT code for the band edges and the permittivity, and pydefect 0.10.1 for the correction", "known_error": "Seven anion vacancies' levels were 0.6 eV from measured ones on average; formation energies were 0.5 eV off for Schottky and Frenkel pairs, nearly all in halides, and a like calculation of neutral oxygen vacancies was 0.8 eV off."}, "notes": ["Charges from +1 to −1 were calculated, in a supercell of 48 atoms whose images lie 10.3 Å apart. There, at one mean-value k-point, away from Γ, VASP relaxed five defect structures with PBEsol, and then, with r²SCAN+rVV10, the best at each charge that the defect held. A relaxation stops, often at its first step in the second functional, once it is predicted to gain under 4 meV more in the first or 8 meV in the second, and that gain is counted. One that runs out of steps may have up to 50 meV left. The size correction (after Kumagai and Oba) uses a static permittivity of 5 to 78 by axis."], "caution": "Some of these results are doubtful; see the notes after them.", "structure": {"origin_choice": 2, "cell": {"a": 3.354, "b": 3.913, "c": 8.333}, "sites": [["Ti", "2a", 0.25, 0.25, 0.0903], ["N", "2b", 0.25, 0.75, 0.041], ["Br", "2b", 0.25, 0.75, 0.6718]], "relaxed_in": "r²SCAN+rVV10", "starting_structure": "a measured one from the Crystallography Open Database"}, "values": {"host_band_gap_eV": 1.6, "stable_charges": [1, 0], "further_charges_may_be_stable": true, "transition_levels": [{"charges": "+1/0", "above_valence_band_eV": 1.59, "below_conduction_band_eV": 0.01, "kind": "shallow donor"}], "formation_energy_with_fermi_level_at_valence_band_top_eV": {"+1": -0.23, "0": 1.36}, "formation_energy_with_fermi_level_in_mid_gap_eV": 0.57, "growth_for_these_energies": {"chemical_potentials_from_elements_at_0_K_eV": {"Br": -0.87}, "in_equilibrium_with": ["solid TiBr₄ (structure by analogy)", "solid TiN from the Materials Project"]}}, "ground_state": {"method": "r²SCAN+rVV10", "program": "our DFT code", "energy_above_hull_meV_per_atom": 0, "magnetic_order": "none"}, "notes_on_the_results": {"notes": ["Aligned by the mean electrostatic potential, HSE06's valence-band top lies 0.35 eV below r²SCAN+rVV10's, and its conduction-band bottom 0.36 eV above r²SCAN+rVV10's, whose gap is 0.89 eV with the supercell's settings. Unless it is said below, a deep level stays put while those edges move, so its depth changes by that edge's shift.", "The level (+1/0) is shallow: no deeper state of its electron was found by a search that began in PBEsol, and a hydrogen-like model with a calculated band mass of 0.4 free-electron masses binds it by roughly 0.01 eV.", "At a charge of +1, its 2 nearest Ti (at first 2.60 Å away) move about 0.15 Å outwards, and its nearest N (at first 3.08 Å away) moves about 0.2 Å inwards.", "By these energies the crystal can't form from Br₂ and N₂ at 1000 K and 1 bar (−1.08 eV for Br and −1.03 eV for N), so the growth that needs the least of those gases is taken, whether or not it is the best.", "With the Fermi level at the valence-band top, N on Br's site and a distant vacancy of N together cost 4.0 eV less, so there this vacancy may turn into such a pair.", "With the Fermi level less than 0.23 eV above the valence-band top its energy is below zero, so it would form until it had pushed the Fermi level back.", "The remaining notes are on the crystal's structure and ground state.", "At its size, the gap in r²SCAN+rVV10 is typically 20 to 40% too narrow, by our tests, and can be under half the real one."]}, "run_times": {"this_property": ["Our DFT code, r²SCAN single point, 2 runs (6 atoms): 5 s (336 k-points) and 7 s (80 k-points) on 4 vCPUs.", "Our DFT code, r²SCAN single point with band energies, 2 runs (6 atoms, 210 k-points): 4 s (bands at 12 k-points) and 13 s (bands at 219 k-points) on 4 vCPUs.", "Our DFT code, HSE06 single point (6 atoms, 128 k-points): 12 s on 16 vCPUs (Intel Xeon).", "Our DFT code, r²SCAN single point with band energies (6 atoms, 216 k-points, bands at 4 k-points): 7 s on 4 vCPUs (Intel Xeon).", "Our DFT code, r²SCAN DFPT Γ-point phonons, permittivity and Born charges with their ground state (6 atoms, 210 k-points, 1,666-point k-mesh for the density and further k-points of its own for the field's response): 2.3 min on 16 vCPUs (Intel Xeon).", "pydefect, finite-size charge corrections, 4 runs: 2 s each on 4 vCPUs (AMD EPYC), summing to 8 s.", "Its runs, timed or not, include those on the perfect crystal, and any on an element, but not those behind its hull of competing phases."]}}